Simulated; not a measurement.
{"formula": "ZnAl2O4", "space_group": "Fd-3m", "property": "the gap and the moments in a hybrid functional", "method": {"name": "a hybrid functional, starting from the crystal as relaxed in r²SCAN", "program": "dft", "settings": {"hybrid": "B3LYP"}, "run_in": "B3LYP", "as_run": ["The DFT code calculated the crystal as relaxed in r²SCAN, with no atom moved, in B3LYP, which has 20% exact exchange at every range, with parameters fitted to molecules."], "in_general": "Bands and any moments are made self-consistent in the hybrid from the ground state's magnetic order, with atoms held and without spin–orbit coupling. The less a crystal screens, the more exact exchange it needs. In our tests against 125 nonmagnetic solids' measured gaps, HSE06 was mostly nearer where PBE0 gave under 5 eV, which averaged 0.5 too wide. PBE0 was nearer above. Beyond 6.5 eV both fell short. The DFT code gives the levels and the moments, and our own scripts find the band edges among them."}, "notes": ["The DFT code calculated the crystal as relaxed in r²SCAN, with no atom moved, in B3LYP, which has 20% exact exchange at every range, with parameters fitted to molecules."], "values": {"band_gap_by_B3LYP_in_eV": 6.4}, "structure": {"origin_choice": 2, "cell": {"a": 8.079}, "sites": [["Zn", "8a", 0.125, 0.125, 0.125], ["Al", "16d", 0.5, 0.5, 0.5], ["O", "32e", 0.2641, 0.2641, 0.2641]], "relaxed_in": "r²SCAN", "starting_structure": "a measured one from the Crystallography Open Database"}, "notes_on_the_results": {"notes": ["Band gap (B3LYP): 6.40 eV, direct, at Γ. r²SCAN's own gap is 4.77 eV, and direct."]}, "run_times": {"this_calculation": ["B3LYP single point (14 atoms, 4×4×4 k-mesh): 6 s on 16 vCPUs (Intel Xeon)."]}}